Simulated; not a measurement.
{"formula": "SrPbCdO2Cl2", "space_group": "Cm", "property": "orbital make-up of the electronic states", "method": {"name": "r²SCAN, with Löwdin's projections of the states", "program": "our DFT code", "known_error": "In our tests on 61 crystals, our DFT code and VASP agreed within 0.05 eV on a centre and 1 point on a share nine times in ten, but another choice of orbitals often changes a share by 10 to 60% of itself, and typically moves a centre by 0.1 eV, or by 0.3 for an early metal's d and 0.7 for a metal's p."}, "notes": ["Our DFT code projects the states on free atoms' orbitals, made orthogonal by Löwdin's method, and our own script averages over energy, so counts and shares are approximate.", "A shell's centre is the mean energy of the middle 80% of its filled states, over all its element's atoms, and its marks are the means around their 10% and 90% points. Its count includes its share of the bonds, so a formally empty shell has one too.", "What a shell has below the lowest energy that is counted, as in the 2s bands of N, O and F, is left out, so its count can be short.", "In our tests against measurement (in arXiv:1505.05245 and arXiv:2007.11150), r²SCAN put the d states of Zn and Cd 1.6 to 3.2 eV too high.", "Energies are from the valence-band top, and states are counted down to −12 eV, or −17 for Pb 6s and Cd 4d. A shell may have gaps between its marks, so its centre is a mean and needn't be a level. Weight in a distant band can pull a mark far out, and the centre too.", "The shares of the highest filled and the lowest empty state are means over any states that are degenerate with them. Those within 0.3 eV can differ, since a flatter band nearby can outweigh that state.", "The rest of the states lies in shells that aren't named, such as most elements' outer s, or in no orbital, as between the atoms. Most metals' empty p shells aren't projected on, so their neighbours' counts and shares take in part of that weight.", "The empty d shell of Sr is projected on for the shares, and not for the counts.", "The d shell of Sr is wide enough to take in part of the neighbours' states, so its weight in the filled states can be too high.", "These states are calculated without spin–orbit coupling, which would split Pb 6p.", "The remaining notes are on the crystal's structure and ground state.", "The gap in r²SCAN is typically 20 to 30% too narrow, by our tests.", "With spin–orbit coupling a gap in r²SCAN is usually too narrow, so it needn't be nearer the real one than the gap without."], "values": {"filled_shells": {"Pb 6s": {"electrons_per_atom": 1.8, "centre_eV": -5.55, "lower_mark_eV": -7.6, "upper_mark_eV": -0.4}, "Pb 6p": {"electrons_per_atom": 1.1, "centre_eV": -2.36, "lower_mark_eV": -4.2, "upper_mark_eV": -0.4}, "Cd 4d": {"electrons_per_atom": 9.9, "centre_eV": -7.17, "lower_mark_eV": -7.5, "upper_mark_eV": -6.1}, "O 2p": {"electrons_per_atom": 5.2, "centre_eV": -1.83, "lower_mark_eV": -4.7, "upper_mark_eV": -0.7}, "Cl 3p": {"electrons_per_atom": 5.7, "centre_eV": -2.61, "lower_mark_eV": -3.8, "upper_mark_eV": -1.5}}, "shares_within_0.3_eV_of_the_valence_band_top_percent": {"O 2p": 56, "Pb 6s": 16, "Cl 3p": 15, "Pb 6p": 6, "Cd 4d": 2, "Sr 4d": 2, "the rest": 4}, "shares_within_0.3_eV_of_the_conduction_band_bottom_percent": {"Pb 6p": 58, "O 2p": 7, "Sr 4d": 6, "Cl 3p": 5, "Pb 6s": 1, "Cd 4d": 1, "the rest": 23}, "shares_of_the_highest_filled_state_percent": {"O 2p": 57, "Cl 3p": 18, "Pb 6s": 17, "Pb 6p": 2, "Sr 4d": 2, "Cd 4d": 2, "the rest": 3}, "shares_of_the_lowest_empty_state_percent": {"Pb 6p": 61, "O 2p": 10, "Sr 4d": 7, "Cl 3p": 3, "Cd 4d": 1, "the rest": 19}}, "structure": {"cell": {"a": 12.241, "b": 3.887, "c": 7.506, "beta": 121.97}, "sites": [["Sr", "2a", 0, 0, 0], ["Pb", "2a", 0.3763, 0, 0.5123], ["Cd", "2a", 0.1827, 0, 0.7338], ["O", "2a", 0.3721, 0, 0.8106], ["O", "2a", 0.9943, 0, 0.6638], ["Cl", "2a", 0.6007, 0, 0.3822], ["Cl", "2a", 0.7311, 0, 0.0383]], "relaxed_in": "r²SCAN", "starting_structure": "a calculated one from the Open Quantum Materials Database"}, "ground_state": {"method": "r²SCAN", "program": "our DFT code", "energy_above_hull_meV_per_atom": 15, "magnetic_order": "none"}, "run_times": {"this_property": ["Our DFT code, r²SCAN single point with density of states, 2 runs (7 atoms, 7×7×7 k-mesh, 16×16×16 k-mesh for the density of states): 1.9 to 2.3 min each on 16 vCPUs (Intel Xeon).", "Of these, the runs added for the analysis of the shells (methods run: r²SCAN) used 31 vCPU-minutes.", "Of these, the runs added for the analysis of the band edges (methods run: r²SCAN) used 37 vCPU-minutes.", "A calculation may also rest on runs that weren't added for it."]}}